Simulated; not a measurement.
{"formula": "HfZr2Ni4P4", "space_group": "Pm", "property": "relaxed structure and formation energy", "method": {"name": "r²SCAN", "program": "dft", "known_error": "On compounds other than oxides and halides in our tests, it missed measured formation enthalpies by 0.06 eV per atom and volumes by 1.6% on average. Its competing phases and elements may have used any of our builds. Put on one zero, their energies agreed within 0.13 meV per atom in nine of ten, but about one magnetic run in fifty ended in another state."}, "notes": ["A learned potential took the relaxation's first steps, and DFT finished it. No distortion of lower symmetry was looked for, except any that an order of spins or orbitals brings, so the crystal may be unstable against one.", "The values with spin–orbit coupling rest on a further run, with no atom moved. All the others leave it out.", "The hull is built from a list of measured and predicted phases of these elements, in the same method. Most of those were relaxed by a learned potential and then loosely by DFT, which in a few left the potential's cell as it was.", "In our tests the cohesive energies of 22 transition metals missed by 0.4 eV per atom on average, and a compound carries its elements' errors in proportion.", "The states at the Fermi level are averaged over about 0.1 eV.", "A label such as Zr1 counts that element's sites, in the structure's order.", "Our list of phases has no other structure of this formula, so none was compared."], "structure": {"cell": {"a": 6.247, "b": 3.689, "c": 6.979, "beta": 91.22}, "sites": [["Hf", "1a", 0, 0, 0], ["Zr", "1a", 0.4938, 0, 0.8471], ["Zr", "1b", 0.5359, 0.5, 0.475], ["Ni", "1a", 0.3816, 0, 0.2247], ["Ni", "1a", 0.88, 0, 0.6046], ["Ni", "1b", 0.1579, 0.5, 0.7171], ["Ni", "1b", 0.6658, 0.5, 0.1053], ["P", "1a", 0.2375, 0, 0.5334], ["P", "1a", 0.7647, 0, 0.2887], ["P", "1b", 0.2875, 0.5, 0.0538], ["P", "1b", 0.7953, 0.5, 0.7867]], "relaxed_in": "r²SCAN", "before_relaxation": {"source": "a calculated one from the Open Quantum Materials Database", "space_group": "Pm", "cell": {"a": 6.256, "b": 3.695, "c": 7.049, "beta": 90.9}, "sites": [["Hf", "1a", 0, 0, 0], ["Zr", "1a", 0.4931, 0, 0.8498], ["Zr", "1b", 0.5405, 0.5, 0.4793], ["Ni", "1a", 0.3834, 0, 0.2288], ["Ni", "1a", 0.8817, 0, 0.606], ["Ni", "1b", 0.1594, 0.5, 0.7191], ["Ni", "1b", 0.6665, 0.5, 0.1088], ["P", "1a", 0.241, 0, 0.536], ["P", "1a", 0.7699, 0, 0.2917], ["P", "1b", 0.2867, 0.5, 0.0576], ["P", "1b", 0.7954, 0.5, 0.7905]]}}, "values": {"formation_energy_eV_per_atom": -1.046, "energy_above_hull_meV_per_atom": 97, "cohesive_energy_eV_per_atom": 5.58, "band_gap_eV": 0.0, "states_at_fermi_level_per_eV_per_atom": 0.22, "unenhanced_sommerfeld_coefficient_mJ_per_K2_per_mol_of_atoms": 0.51, "density_g_per_cm3": 7.43, "volume_Å3_per_atom": 14.62, "magnetic_order": "none", "formation_energy_with_spin_orbit_eV_per_atom": -1.046, "band_gap_with_spin_orbit_eV": 0.0, "states_at_fermi_level_with_spin_orbit_per_eV_per_atom": 0.22, "dimensions_of_bonding": 3, "is_polar": true, "nearest_neighbours_Å": {"Ni–P": 2.27, "Hf–P": 2.52, "Zr–P": 2.66}, "neighbours": {"Hf": "5 P (1 at 2.52, 2 at 2.60 and 2 at 2.68 Å), 6 Ni (1 at 2.83, 1 at 2.84 and 4 at 2.89 Å) and 2 Zr at 3.29 and 3.32 Å [1 more P at 3.61 Å]", "Zr1": "5 P (3 at 2.68 and 2 at 2.69 Å), 6 Ni at 2.74 to 2.98 Å, 2 Zr at 3.20 Å and 2 Hf at 3.29 and 3.32 Å [1 more P at 3.48 Å]", "Zr2": "5 P (2 at 2.66, 1 at 2.68 and 2 at 2.69 Å), 6 Ni at 2.70 to 2.96 Å and 2 Zr at 3.20 Å [1 more P at 3.29 Å]", "Ni1 and Ni2": "4 P at 2.27 to 2.43 Å, 3 Zr at 2.70 to 2.98 Å, 2 Ni at 2.64 to 2.70 Å and 1 Hf at 2.83 to 2.84 Å [NiP₄ tetrahedron, angles 94 to 117°]", "Ni3 and Ni4": "4 P at 2.31 to 2.47 Å, 2 Ni at 2.64 to 2.70 Å, 2 Hf at 2.89 Å and 3 Zr at 2.72 to 2.93 Å [NiP₄ tetrahedron, angles 96 to 117°]", "P1": "4 Ni (1 at 2.30, 2 at 2.31 and 1 at 2.35 Å) and 3 Zr (2 at 2.66 and 1 at 2.68 Å)", "P2": "4 Ni (1 at 2.30, 2 at 2.32 and 1 at 2.43 Å), 1 Hf at 2.52 Å and 2 Zr at 2.69 Å", "P3": "4 Ni (2 at 2.27, 1 at 2.38 and 1 at 2.47 Å), 2 Hf at 2.60 Å and 2 Zr at 2.69 Å", "P4": "4 Ni (2 at 2.31, 1 at 2.33 and 1 at 2.38 Å), 3 Zr at 2.68 Å and 2 Hf at 2.68 Å"}, "shortest_distances_of_other_pairs_Å": {"Hf–Hf": 3.69}, "lowest_mixture_of_other_formulas": [{"formula": "Zr6Ni20P13", "space_group": "P-6", "share_of_atoms": 0.354, "formation_energy_eV_per_atom": -0.939, "structure_is_from": "the Materials Project"}, {"formula": "Zr2NiP2", "space_group": "P6_3/mmc", "share_of_atoms": 0.318, "formation_energy_eV_per_atom": -1.42, "structure_is_from": "the Materials Project"}, {"formula": "Hf2Ni3P3", "space_group": "Pnma", "share_of_atoms": 0.218, "formation_energy_eV_per_atom": -1.064, "structure_is_from": "the Materials Project"}, {"formula": "HfNiP", "space_group": "P-6m2", "share_of_atoms": 0.109, "formation_energy_eV_per_atom": -1.16, "structure_is_from": "Alexandria"}], "energy_above_that_mixture_meV_per_atom": 97}, "notes_on_the_results": {"notes": ["Through its 5 P, Hf shares edges with 2 Hf, 2 Zr and 6 Ni, and corners with 8 Zr and 8 Ni. Through its 5 P, Zr1 shares edges with 2 Hf, 4 Zr and 6 Ni, and corners with 4 Hf and 8 Ni. Through its 5 P, Zr2 shares edges with 4 Zr and 6 Ni, and corners with 4 Hf and 8 Ni. Through its 4 P, each Ni shares edges with 1 to 2 Hf, 3 Zr and 2 Ni, and corners with 0 to 3 Hf, 3 to 5 Zr and 8 Ni (Ni–P–Ni 105 to 127°).", "The formation energy is relative to hcp Hf, ω-Zr (lower in r²SCAN than its usual form), ferromagnetic fcc Ni and black P (measured enthalpies usually start from red P or else from white P, which lies higher).", "No lower state came from starting with parallel spins.", "It has no gap, as the valence and conduction bands overlap, by at least 0.33 eV.", "With spin–orbit coupling it has no gap, as the valence and conduction bands overlap by at least 0.32 eV. Without it there is none, as they overlap by at least 0.33 eV. The two overlaps come from different k-points, so a change in them needn't all be the coupling's."]}, "run_times": {"relaxation_and_ground_state": ["The learned potential PET-OMat, first guess at the structure, which DFT may not use (11 atoms): 8 s on 4 vCPUs (AMD EPYC).", "r²SCAN single point, 2 runs (11 atoms): 28 s (210 k-points, light settings) and 30 s (60 k-points, spin-polarised) on 4 vCPUs (Intel Xeon).", "r²SCAN single point, 3 runs (11 atoms): from 11 s (210 k-points, spin-polarised, light settings) to 37 s (540 k-points) on 16 vCPUs, summing to 74 s.", "r²SCAN relaxation (11 atoms, 240 k-points, 6 steps): 38 s on 16 vCPUs (Intel Xeon).", "r²SCAN single point with band energies, 4 runs (11 atoms, 280 k-points): from 21 s (bands at 35 k-points) to 84 s (bands at 1,291 k-points) on 16 vCPUs (Intel Xeon), summing to 3.0 min.", "r²SCAN single point with density of states (11 atoms, 120 k-points, 960-point k-mesh for the density of states): 43 s on 16 vCPUs (Intel Xeon).", "r²SCAN+SOC single point with density of states (11 atoms, 120 k-points, 960-point k-mesh for the density of states): 82 s on 16 vCPUs (Intel Xeon).", "r²SCAN+SOC single point with band energies (11 atoms, 120 k-points, bands at 14 k-points): 49 s on 16 vCPUs (Intel Xeon).", "Together these used 2.1 vCPU-hours."]}}